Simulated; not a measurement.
{"formula": "Mg3NbFe8", "space_group": "R3m", "property": "magnetic ground state among collinear orders", "method": {"name": "r²SCAN", "program": "dft", "known_error": "On metals of V to Ni other than oxides and halides in our tests, it told rightly whether a magnet has a net moment or is an antiferromagnet in 82 of 96, made strong magnets' net moments 14% too large on average, and gave moments to 13 of 22 that have no magnetic order. Its competing phases and elements may have used any of our builds. Put on one zero, their energies agreed within 0.13 meV per atom in nine of ten, but about one magnetic run in fifty ended in another state."}, "notes": ["The moments are spins alone, and a site's is that within a sphere whose radius is about 0.4 of its atom's shortest bond.", "A label such as Mg1 counts that element's sites, in the structure's order.", "Moments that are too large can reverse the polarisation's sign, as they do in iron.", "r²SCAN puts the magnetic metals Cr, Fe and Co too low in energy beside many of their compounds, so one that has been made can seem unstable, most of all where that element is among its competing phases.", "In our tests r²SCAN made most magnetic metals' net moments too large, a few by over half. A weak moment can be several times too large, and even a large one may not be real."], "caution": "Some of these results are doubtful; see the notes after them.", "structure": {"cell": {"a": 4.92, "c": 24.078}, "sites": [["Mg", "3a", 0, 0, 0], ["Mg", "3a", 0, 0, 0.1249], ["Mg", "3a", 0, 0, 0.4989], ["Nb", "3a", 0, 0, 0.6237], ["Fe", "3a", 0, 0, 0.3117], ["Fe", "3a", 0, 0, 0.8124], ["Fe", "9b", 0.166, 0.834, 0.8962], ["Fe", "9b", 0.1672, 0.8328, 0.3942]], "relaxed_in": "r²SCAN", "starting_structure": "a calculated one from the Alexandria database"}, "values": {"magnetic_order": "ferrimagnetic", "kind_of_order_is_decided_in_this_method": true, "net_moment_μB_per_formula_unit": 17.39, "magnetisation_T": 1.2, "site_moments_μB": {"Mg1": -0.14, "Mg2": -0.18, "Mg3": -0.15, "Nb": -1.17, "Fe1": 2.56, "Fe2": 2.63, "Fe3": 2.51, "Fe4": 2.61}, "spin_polarisation_at_fermi_level_percent": -31, "list_of_orders": [{"order": "the ground state's order (spins opposed in none of the Fe1–Fe3 pairs at 2.44 Å, none of the Fe1–Fe4 pairs at 2.44 Å, none of the Fe2–Fe3 pairs at 2.46 Å, none of the Fe2–Fe4 pairs at 2.49 Å and all of the Fe3–Nb pairs at 2.86 Å)", "energy_meV_per_magnetic_atom": 0}, {"order": "spins opposed in none of the Fe1–Fe3 pairs at 2.44 Å, none of the Fe1–Fe4 pairs at 2.44 Å, all of the Fe2–Fe3 pairs at 2.46 Å, none of the Fe2–Fe4 pairs at 2.49 Å and all of the Fe3–Nb pairs at 2.86 Å", "energy_meV_per_magnetic_atom": 19.0}, {"order": "spins opposed in none of the Fe1–Fe3 pairs at 2.44 Å, none of the Fe1–Fe4 pairs at 2.44 Å, none of the Fe2–Fe3 pairs at 2.46 Å, all of the Fe2–Fe4 pairs at 2.49 Å and all of the Fe3–Nb pairs at 2.86 Å", "energy_meV_per_magnetic_atom": 31}, {"order": "spins opposed in all of the Fe1–Fe3 pairs at 2.44 Å, none of the Fe1–Fe4 pairs at 2.44 Å, none of the Fe2–Fe3 pairs at 2.46 Å and none of the Fe2–Fe4 pairs at 2.49 Å (0.1 μB on Nb)", "energy_meV_per_magnetic_atom": 60}]}, "ground_state": {"method": "r²SCAN", "program": "dft", "energy_above_hull_meV_per_atom": 106}, "notes_on_the_results": {"notes": ["By their coarse meshes of k-points, the list's energies can be several meV off.", "The polarisation is averaged over about 0.1 eV, and is negative since it favours the minority spin.", "This is the lowest state found from 57 collinear starts. The list's distances and energies, per Fe, are from rougher runs with fewer k-points, on the structure relaxed from parallel spins. Some spins of a parallel start turned over by themselves, so there is no relaxed parallel state to compare with. The list leaves out further states, from +44 up."]}}